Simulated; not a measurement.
{"formula": "Sc2Ir3Al", "space_group": "Cmmm", "property": "relaxed structure and formation energy", "method": {"name": "r²SCAN", "program": "our DFT code", "known_error": "On alloys and other crystals with few anions or none in our tests, it missed measured formation enthalpies by 0.05 eV per atom and volumes by 1.5% on average. Its competing phases and elements may have used one too. Put on one zero, their energies agreed within 0.13 meV per atom in nine of ten, but about one magnetic run in fifty ended in another state."}, "notes": ["A learned potential took the relaxation's first steps, and DFT finished it. No distortion of lower symmetry was looked for, except any that an order of spins or orbitals brings, so the crystal may be unstable against one.", "The values with spin–orbit coupling rest on a further run, with no atom moved. All the others leave it out. In our tests on six compounds, our DFT code and VASP differed by 0.01 eV per atom on average in the coupling's effect on the formation energy.", "The hull is built from a list of measured and predicted phases of these elements, in the same method. Most of those were relaxed by a learned potential and then loosely by DFT, which in a few left the potential's cell as it was.", "In our tests the cohesive energies of 22 transition metals missed by 0.4 eV per atom on average, and a compound carries its elements' errors in proportion.", "The states at the Fermi level are averaged over about 0.1 eV.", "A label such as Ir1 counts that element's sites, in the structure's order.", "The formation energy is relative to hcp Sc (ferromagnetic in r²SCAN, unlike the real metal; the moments lower it by about 40 meV per atom), fcc Ir and fcc Al.", "Our list of phases has no other structure of this formula, so none was compared."], "values": {"formation_energy_eV_per_atom": -1.076, "energy_above_hull_meV_per_atom": 29, "cohesive_energy_eV_per_atom": 6.58, "band_gap_eV": 0.0, "states_at_fermi_level_per_eV_per_atom": 0.08, "unenhanced_sommerfeld_coefficient_mJ_per_K2_per_mol_of_atoms": 0.2, "density_g_per_cm3": 12.41, "volume_Å3_per_atom": 15.47, "magnetic_order": "none", "formation_energy_with_spin_orbit_eV_per_atom": -1.051, "band_gap_with_spin_orbit_eV": 0.0, "states_at_fermi_level_with_spin_orbit_per_eV_per_atom": 0.07, "dimensions_of_bonding": 3, "is_polar": false, "nearest_neighbours_Å": {"Ir–Al": 2.66, "Sc–Ir": 2.69}, "neighbours": {"Sc": "8 Ir (2 at 2.69, 4 at 2.72 and 2 at 2.81 Å), 2 Al at 3.11 Å and 4 Sc (2 at 3.16 and 2 at 3.17 Å)", "Ir1": "4 Sc at 2.69 Å, 4 Al at 2.72 Å and 6 Ir (4 at 3.08 and 2 at 3.16 Å)", "Ir2": "2 Al at 2.66 Å, 6 Sc (4 at 2.72 and 2 at 2.81 Å) and 6 Ir (2 at 3.08, 2 at 3.16 and 2 at 3.24 Å)", "Al": "8 Ir (4 at 2.66 and 4 at 2.72 Å) and 4 Sc at 3.11 Å"}, "shortest_distances_of_other_pairs_Å": {"Al–Al": 3.16}, "lowest_mixture_of_other_formulas": [{"formula": "ScIr2Al", "space_group": "Fm-3m", "share_of_atoms": 0.667, "formation_energy_eV_per_atom": -1.095, "structure_is_from": "the Materials Project"}, {"formula": "ScIr", "space_group": "Pm-3m", "share_of_atoms": 0.333, "formation_energy_eV_per_atom": -1.122, "structure_is_from": "the Materials Project"}], "energy_above_that_mixture_meV_per_atom": 29}, "structure": {"cell": {"a": 4.428, "b": 13.272, "c": 3.159}, "sites": [["Sc", "4i", 0, 0.3357, 0], ["Ir", "2c", 0.5, 0, 0.5], ["Ir", "4j", 0, 0.1609, 0.5], ["Al", "2a", 0, 0, 0]], "relaxed_in": "r²SCAN", "before_relaxation": {"source": "a calculated one from the Alexandria database", "space_group": "Cmmm", "cell": {"a": 4.471, "b": 13.372, "c": 3.163}, "sites": [["Sc", "4i", 0, 0.3352, 0], ["Ir", "2c", 0.5, 0, 0.5], ["Ir", "4j", 0, 0.1605, 0.5], ["Al", "2a", 0, 0, 0]]}}, "notes_on_the_results": {"notes": ["The relaxed crystal is itself among the listed phases, one from Alexandria.", "No lower state came from starting with parallel spins.", "It has no gap, as the valence and conduction bands overlap, by at least 0.44 eV.", "With spin–orbit coupling it has no gap, as the valence and conduction bands overlap by at least 0.26 eV. Without it there is none, as they overlap by at least 0.44 eV. The two overlaps come from different k-points, so a change in them needn't all be the coupling's."]}, "run_times": {"relaxation_and_ground_state": ["The learned potential PET-MAD, first guess at the structure, which DFT may not use (6 atoms): 10 s on 4 vCPUs (Intel Xeon).", "Our DFT code, r²SCAN single point, 6 runs (6 atoms): from 7 s (336 k-points, light settings) to 16 s (336 k-points, spin-polarised, light settings) on 4 vCPUs (AMD EPYC), summing to 67 s.", "Our DFT code, r²SCAN relaxation (6 atoms, 243 k-points, 5 steps): 13 s on 4 vCPUs (AMD EPYC).", "Our DFT code, r²SCAN relaxation (6 atoms, 972 k-points, 4 steps): 10 s on 16 vCPUs (AMD EPYC).", "Our DFT code, r²SCAN single point with band energies, 2 runs (6 atoms, 486 k-points): 12 s (bands at 382 k-points) and 14 s (bands at 1,261 k-points) on 16 vCPUs (AMD EPYC).", "Our DFT code, r²SCAN single point with band energies, 2 runs (6 atoms, 486 k-points): 11 s (bands at 30 k-points) and 13 s (bands at 25 k-points) on 4 vCPUs (AMD EPYC).", "Our DFT code, r²SCAN single point with density of states (6 atoms, 243 k-points, 1,944-point k-mesh for the density of states): 13 s on 4 vCPUs (AMD EPYC).", "Our DFT code, r²SCAN+SOC single point with density of states (6 atoms, 243 k-points, 1,944-point k-mesh for the density of states): 37 s on 16 vCPUs (AMD EPYC).", "Our DFT code, r²SCAN+SOC single point with band energies (6 atoms, 243 k-points, bands at 10 k-points): 15 s on 4 vCPUs (AMD EPYC).", "Together these used 29 vCPU-minutes."]}}